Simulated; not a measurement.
{"formula": "ZrRh2IrB", "space_group": "P4/mmm", "property": "orbital make-up of the electronic states", "method": {"name": "r²SCAN, with Löwdin's projections of the states", "program": "our DFT code", "known_error": "In our tests on 61 crystals, our DFT code and VASP agreed within 0.05 eV on a centre and 1 point on a share nine times in ten, but another choice of orbitals often changes a share by 10 to 60% of itself, and typically moves a centre by 0.1 eV, or by 0.3 for an early metal's d and 0.7 for a metal's p."}, "notes": ["Our DFT code projects the states on free atoms' orbitals, made orthogonal by Löwdin's method, and our own script averages over energy, so counts and shares are approximate.", "A shell's centre is the mean energy of the middle 80% of its filled states, over all its element's atoms, and its marks are the means around their 10% and 90% points. Its count includes its share of the bonds, so a formally empty shell has one too.", "Energies are from the Fermi level, and states are counted down to −12 eV, or −17 for Zr 4d and B 2p. A shell may have gaps between its marks, so its centre is a mean and needn't be a level. Weight in a distant band can pull a mark far out, and the centre too.", "Densities of states are of both spins, and are converged to about 5%, except beside narrow peaks and in dips. Those at the Fermi level are averaged over about 0.1 eV, so beside a steep edge they take in its tail.", "The rest of the states lies in shells that aren't named, such as most elements' outer s, or in no orbital, as between the atoms. Most metals' empty p shells aren't projected on, so their neighbours' counts and shares take in part of that weight.", "These states are calculated without spin–orbit coupling, which would split Ir 5d."], "caution": "The crystal's structure or ground state is in some doubt; see the notes after the results.", "structure": {"cell": {"a": 4.128, "c": 4.114}, "sites": [["Zr", "1a", 0, 0, 0], ["Rh", "2e", 0, 0.5, 0.5], ["Ir", "1c", 0.5, 0.5, 0], ["B", "1d", 0.5, 0.5, 0.5]], "relaxed_in": "r²SCAN", "starting_structure": "a calculated one from the Alexandria database"}, "values": {"filled_shells": {"Zr 4d": {"electrons_per_atom": 2.7, "centre_eV": -3.68, "lower_mark_eV": -5.8, "upper_mark_eV": -2.0}, "Rh 4d": {"electrons_per_atom": 8.3, "centre_eV": -3.45, "lower_mark_eV": -6.1, "upper_mark_eV": -1.3}, "Ir 5d": {"electrons_per_atom": 8.0, "centre_eV": -3.81, "lower_mark_eV": -6.4, "upper_mark_eV": -1.5}, "B 2p": {"electrons_per_atom": 2.5, "centre_eV": -5.65, "lower_mark_eV": -7.7, "upper_mark_eV": -2.6}}, "states_at_the_fermi_level_per_eV_per_atom": 0.03, "mean_states_per_eV_per_atom_in_ranges_from_the_fermi_level": {"−1.5 to 0 eV": 0.37, "−0.3 to 0 eV": 0.12, "0 to 0.3 eV": 0.021, "0 to 1.5 eV": 0.88}, "shares_at_the_fermi_level_percent": {"Rh 4d": 53, "Ir 5d": 40, "B 2p": 2, "Zr 4d": 1, "the rest": 3}, "states_at_the_fermi_level_per_eV_per_atom_of_its_element": {"Zr 4d": 0.002, "Rh 4d": 0.04, "Ir 5d": 0.061, "B 2p": 0.004}}, "ground_state": {"method": "r²SCAN", "program": "our DFT code", "energy_above_hull_meV_per_atom": 81, "magnetic_order": "none"}, "notes_on_the_results": {"notes": ["Within 1.5 eV of the Fermi level the density of states, per eV and atom and averaged over about 0.1 eV, is highest (1.55) at +1.35 eV. Within 1.5 eV of the Fermi level it is lowest (0.016) at +0.05 eV.", "The remaining notes are on the crystal's structure and ground state.", "The ground state's bands, in r²SCAN, touch or overlap only slightly, and that functional can close a real gap."]}, "run_times": {"this_property": ["Our DFT code, r²SCAN single point with density of states (5 atoms, 9×9×9 k-mesh, 16×16×16 k-mesh for the density of states): 35 s on 4 vCPUs (Intel Xeon)."]}}